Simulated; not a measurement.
{"formula": "LiEu2Ge3", "space_group": "Pnnm", "property": "orbital make-up of the electronic states", "method": {"name": "r²SCAN, with Löwdin's projections of the states", "program": "our DFT code", "known_error": "In our tests on 61 crystals, our DFT code and VASP agreed within 0.05 eV on a centre and 1 point on a share nine times in ten, but another choice of orbitals often changes a share by 10 to 60% of itself, and typically moves a centre by 0.1 eV, or by 0.3 for an early metal's d and 0.7 for a metal's p."}, "notes": ["Our DFT code projects the states on free atoms' orbitals, made orthogonal by Löwdin's method, and our own script averages over energy, so counts and shares are approximate.", "A shell's centre is the mean energy of the middle 80% of its filled states, over all its element's atoms, and its marks are the means around their 10% and 90% points. Its count includes its share of the bonds, so a formally empty shell has one too.", "Energies are from the Fermi level, and states are counted down to −12 eV, or −17 for Eu 5d, Ge 4s and Ge 4p. A shell may have gaps between its marks, so its centre is a mean and needn't be a level. Weight in a distant band can pull a mark far out, and the centre too.", "Densities of states are of both spins, and are converged to about 5%, except beside narrow peaks and in dips. Those at the Fermi level are averaged over about 0.1 eV, so beside a steep edge they take in its tail.", "The rest of the states lies in shells that aren't named, such as most elements' outer s, or in no orbital, as between the atoms. Most metals' empty p shells aren't projected on, so their neighbours' counts and shares take in part of that weight.", "The d shell of Eu is wide enough to take in part of the neighbours' states, so its weight in the filled states and at the Fermi level can be too high.", "These states are calculated without spin–orbit coupling, which would split Eu 4f.", "The remaining notes are on the crystal's structure and ground state.", "r²SCAN puts Eu's filled 4f levels too high, which narrows the gap of a compound of divalent Eu or closes it, and its volume can be 5% too small.", "r²SCAN can choose the wrong magnetic order in a metal."], "caution": "The crystal's structure or ground state is in some doubt; see the notes after the results.", "values": {"filled_shells": {"Eu 5d": {"electrons_per_atom": 1.6, "centre_eV": -2.81, "lower_mark_eV": -8.9, "upper_mark_eV": -0.5}, "Eu 4f": {"electrons_per_atom": 6.8, "centre_eV": -0.3, "lower_mark_eV": -0.5, "upper_mark_eV": -0.2}, "Ge 4s": {"electrons_per_atom": 1.3, "centre_eV": -8.38, "lower_mark_eV": -10.6, "upper_mark_eV": -4.8}, "Ge 4p": {"electrons_per_atom": 2.9, "centre_eV": -2.39, "lower_mark_eV": -6.0, "upper_mark_eV": -0.9}}, "states_at_the_fermi_level_per_eV_per_atom": 0.61, "mean_states_per_eV_per_atom_in_ranges_from_the_fermi_level": {"−1.5 to 0 eV": 1.89, "−0.3 to 0 eV": 4.22, "0 to 0.3 eV": 0.37, "0 to 1.5 eV": 0.38}, "shares_at_the_fermi_level_percent": {"Eu 4f": 67, "Eu 5d": 17, "Ge 4p": 14, "the rest": 2}, "states_at_the_fermi_level_per_eV_per_atom_of_its_element": {"Eu 5d": 0.31, "Eu 4f": 1.23, "Ge 4s": 0.005, "Ge 4p": 0.18}}, "structure": {"cell": {"a": 10.889, "b": 11.54, "c": 4.478}, "sites": [["Li", "4g", 0.1396, 0.2168, 0], ["Eu", "4g", 0.1779, 0.9302, 0], ["Eu", "4g", 0.4487, 0.1487, 0], ["Ge", "4g", 0.1109, 0.4566, 0], ["Ge", "4g", 0.2454, 0.6407, 0], ["Ge", "4g", 0.4713, 0.6028, 0]], "relaxed_in": "r²SCAN", "starting_structure": "a measured one from the Crystallography Open Database"}, "ground_state": {"method": "r²SCAN", "program": "our DFT code", "energy_above_hull_meV_per_atom": 4, "magnetic_order": "antiferromagnetic", "kind_of_order_is_decided_in_this_method": false}, "notes_on_the_results": {"notes": ["Within 1.5 eV of the Fermi level the density of states, per eV and atom and averaged over about 0.1 eV, is highest (7.98) at −0.30 eV. It stays above half of that from −0.42 to −0.18 eV. Within 1.5 eV of the Fermi level it is lowest (0.094) at +0.60 eV.", "The remaining notes are on the crystal's structure and ground state.", "The magnetic order is undecided, since the lowest states are too close to rank with confidence."]}, "run_times": {"this_property": ["Our DFT code, r²SCAN single point with density of states (24 atoms, 96 k-points, 540-point k-mesh for the density of states, spin-polarised): 18 min on 16 vCPUs (AMD EPYC)."]}}